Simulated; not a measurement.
{"formula": "SrRuSn2", "space_group": "P2_1/m", "property": "electric field gradients and quadrupole couplings", "method": {"name": "r²SCAN", "program": "dft", "known_error": "In our tests on 74 crystals, 83 quadrupole couplings of various elements lay typically 10% from the measured ones, and within 25% four times in five, though small ones can be far off."}, "notes": ["The gradients are for atoms at rest. Vzz is the tensor's principal value of largest size. A coupling is the size of eQVzz/h, for the isotope's tabulated quadrupole moment Q (Stone, IAEA, INDC(NDS)-0833, 2021). A site's number counts its element's sites in the structure's order.", "Spin–orbit coupling is left out, which can move the gradients at and beside Sn. In our tests it moved some heavy elements' by next to nothing, and Bi's in Bi₂Se₃ by over half."], "caution": "Some of these results are doubtful; see the notes after them.", "structure": {"cell": {"a": 4.988, "b": 4.77, "c": 9.051, "beta": 105.22}, "sites": [["Sr", "2e", 0.0845, 0.25, 0.2072], ["Ru", "2e", 0.2286, 0.25, 0.6043], ["Sn", "2e", 0.4502, 0.25, 0.8962], ["Sn", "2e", 0.6905, 0.25, 0.4977]], "relaxed_in": "r²SCAN", "starting_structure": "a calculated one from the Alexandria database"}, "values": {"sites": {"Sr": {"Vzz_1e21_V_per_m2": -2.27, "asymmetry": 0.96, "isotope": "87Sr", "quadrupole_coupling_size_MHz": 16.8, "highest_NQR_line_MHz": 2.57}, "Ru": {"Vzz_1e21_V_per_m2": -2.95, "asymmetry": 0.57, "Vzz_axis": "at 37° to its shortest bond (to Sn)", "isotope": "101Ru", "quadrupole_coupling_size_MHz": 32.8, "highest_NQR_line_MHz": 9.32}, "Sn1": {"Vzz_1e21_V_per_m2": -15.0, "asymmetry": 0.82}, "Sn2": {"Vzz_1e21_V_per_m2": 11.0, "asymmetry": 0.25}}}, "ground_state": {"method": "r²SCAN", "program": "dft", "energy_above_hull_meV_per_atom": 50, "magnetic_order": "none"}, "notes_on_the_results": {"notes": ["By Löwdin's projections, Ru's d orbitals hold 7.66 electrons, and dxy + dx²−y² − (dxz + dyz)/2 − dz² is −0.11, with z along the axis of Vzz. These counts move charge from anions to cations, so they compare only between sites with like neighbours, and to about 0.03 electron. A positive imbalance makes Vzz more positive, but uneven p orbitals, which aren't counted, often outweigh it.", "At Sr, Sn1 and Sn2, a coarser mesh of k-points may change the gradient by up to a quarter, or by 0.04 × 10²¹ V/m² where it is small.", "Where the asymmetry is near 1, Vzz's sign and axis say little."]}, "run_times": {"this_property": ["r²SCAN single point with electric field gradients, 2 runs (8 atoms): 20 s (924 k-points) and 23 s (1,944 k-points) on 16 vCPUs (AMD EPYC).", "r²SCAN single point (8 atoms, 480 k-points): 13 s on 16 vCPUs (AMD EPYC).", "Together these used 15 vCPU-minutes."]}}